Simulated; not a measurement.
{"formula": "LiPmSe2", "space_group": "R-3m", "property": "Bader charges", "method": {"name": "r²SCAN, with Bader's analysis of the density", "program": "our DFT code", "known_error": "In our tests on ten compounds of lanthanides with 4f in the core, our DFT code's charge on the lanthanide was 0.03 to 0.08 e higher than VASP's, and no other element's differed by more."}, "notes": ["A Bader charge is not an oxidation state: in a salt it's usually smaller, and in an alloy it also counts how the atoms share the space.", "Our own script averages the atoms' charges, and gives any maximum of the density on a bond between two like atoms of a non-metal or metalloid to those atoms.", "The remaining notes are on the crystal's structure and ground state.", "Pm is calculated as trivalent, with its 4f electrons held in the core, so their moment and levels are left out. Its PAW file is pslibrary's, regenerated with an added f projector that was set by agreement with VASP.", "The gap in r²SCAN is typically 20 to 30% too narrow, by our tests."], "caution": "The crystal's structure or ground state is in some doubt; see the notes after the results.", "values": {"mean_charges_e": {"Li": 0.91, "Pm": 1.87, "Se": -1.39}, "mean_basin_volumes_Å3": {"Li": 4.2, "Pm": 18.9, "Se": 37.6}}, "structure": {"cell": {"a": 4.17, "c": 19.581}, "sites": [["Li", "3a", 0, 0, 0], ["Pm", "3b", 0, 0, 0.5], ["Se", "6c", 0, 0, 0.2522]], "relaxed_in": "r²SCAN", "starting_structure": "a calculated one from the Alexandria database"}, "ground_state": {"method": "r²SCAN", "program": "our DFT code", "energy_above_hull_meV_per_atom": 0, "magnetic_order_without_4f_moments": "none"}, "notes_on_the_results": {"notes": ["The remaining notes are on the crystal's structure and ground state.", "Learned potentials relaxed some other structures of this formula and put them higher, and DFT didn't calculate them, so one may still be lower."]}, "run_times": {"this_property": ["Our DFT code, r²SCAN single point with Bader charges (4 atoms, 392 k-points): 9 s on 4 vCPUs (Intel Xeon)."]}}